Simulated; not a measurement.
{"step": "HCOOH* → CHOH* + O*", "covered_by": "(Cp)*, 3 in the cell, or 1.8 a nm²", "abbreviations": {"Cp": "cyclopentadienyl, C5H5"}, "face": "Ru(10-15)", "about": "Part of a network of reactions for the thermal atomic layer deposition of Ru on itself. The slab was cut from the crystal at rev-vdW-DF2's lattice (a = 2.711, c = 4.276 Å), and is 7.2 Å thick, with its lowest 50% of atoms held. It has narrow (0001) terraces, between steps of both close-packed sorts. In rev-vdW-DF2's tests of this slab with Cl, CO and an adatom, a finer k-mesh than the energies' moved an energy of adsorption by up to 0.01 eV (0.6%), a wider cell (where the site was the same) by 0.01 eV (0.6%), and more held layers by 0.13 eV (7.0%), where the percentages are of those energies' mean size.", "method": "Plane-wave PAW DFT in our DFT code. rev-vdW-DF2 made the structures and vibrations, from starts that learned potentials proposed, and r²SCAN+rVV10, optB88-vdW and RPBE are single points on those structures. optB88-vdW is close kin to rev-vdW-DF2, so their agreement shows little. RPBE has no dispersion, so it binds large fragments too weakly, to the slab and to each other. A star marks what is adsorbed. Energies are electronic, with no zero-point energy unless they say so. PET-MAD ran with D3 dispersion. The slab is Ru100, with its lowest 50 atoms held, in a cell of 1.69 nm² by 22.5 Å, with a dipole correction. Its k-mesh is 2×2 shifted for structures and 2×2 shifted for energies, which are extrapolated from a Gaussian smearing of 0.2 eV. Each energy had a search for lower electronic states. rev-vdW-DF2's also tested for a magnet, and the other methods have spin only where it found one. In a bond or a structure the slab's atoms are marked (s) and the layer's (l), and z is from the slab's highest atom under the layer alone. Atoms count as bonded within 1.22 times the sum of their covalent radii plus 0.1 Å, and hollows of different stacking aren't told apart. Wavenumbers are with the slab held still, so by the reduced mass the stretch of a bond to one of its atoms is too low, by up to about half where that atom is much the lighter. The layer is held still too, so the stretch of a heavy atom's bond to one of its light atoms can be several times too low. The layer's copies are spectators, and whatever the equation names is added to them. Every structure has that same count, which stay whole on the slab but are arranged anew, and its energy is taken against the layer alone, as its own search arranged it, which needn't be the lowest way. What is added can squeeze the spectators into the rest of a small cell, which can cost more than on a wide face at this coverage. Only a metal atom that is added, bare or in a complex, may bond to spectators, and not if one of its ligands is their like. Any other bond to one counts as another species, and so as another step. Whether such a layer would form, or last at a process's temperature, isn't tested here. Each reactant and product is at its lowest found, in a cell of its own with the whole layer.", "the_layer_alone_in_rev-vdW-DF2": {"copies_by_their_bonds": {"C to 1 Ru (×4); C to 2 Ru": 2, "C to 1 Ru (×5)": 1}}, "search": "The learned potential PET-MAD began 18 scans and 40 guesses with the bonds half made, tried tops in 64 further arrangements of the spectators, and refined the lowest. DFT tried 3 of its lowest paths, and a lower one may exist. Moves between sites, of the spectators too, are taken to be faster than the step.", "known_errors": ["Against 15 barriers of small molecules on Ru, Rh, Ir and NiAl, derived from measurements (three are those of functionals that match molecular beams, one of them RPBE), the mean absolute error was 0.41 eV (46% of the mean size) in rev-vdW-DF2, 0.50 (55%) in r²SCAN+rVV10, 0.35 (39%) in optB88-vdW and 0.16 (18%) in RPBE. On average rev-vdW-DF2 put the 7 from the gas 0.56 eV (77%) too low, the 5 splittings on the surface 0.29 eV (31%) too low and the 3 recombinations 0.28 eV (22%) too high. In rev-vdW-DF2, 29 differences between them of over 0.2 eV (0.87 on average) were 58% off, and 86% had the right sign. So rev-vdW-DF2 missed our pass mark (0.2 eV and 25%, with differences under 50% off and 85% right in sign). RPBE met it. Trends between faces are barely tested. No measured case had a halogen, a precursor or a large ligand, or was on Mo or a silicide.", "That check is of clean faces. Among spectators only two values were checked, water's binding among O on Ru and CO's barrier to burning among O on Rh (with 0.44 of a layer, against the measured 0.5), and the mean absolute error was 0.18 eV (20% of the mean size) in rev-vdW-DF2, 0.33 (37%) in r²SCAN+rVV10, 0.18 (21%) in optB88-vdW and 0.27 (30%) in RPBE. These are too few for a pass.", "A lower arrangement may exist. A fragment that is no step's reactant has seldom had such a start.", "Of 161 random states and tops on covered faces, a search twice as long from another seed found one lower by over 0.1 eV for 29 (18%), by 1.12 eV at most, and only a higher one for 25. It found one for 1 of the 2 that had none.", "In 14 random cases with no spin in the narrower cells, VASP's r²SCAN+rVV10 gave the saddles' heights over their two ends within 0.008 eV of this program's on average (1.0% of their mean size), and 0.04 eV at worst."], "outcome": "The top is a saddle that was converged on DFT's forces, with a negative curvature along its mode. DFT relaxations from its two sides gave the structures before and after it. Those could stop at 0.05 eV/Å, so either may be a shelf and no true minimum.", "top_above_the_reactants_eV": {"covered": {"rev-vdW-DF2": 0.75, "r²SCAN+rVV10": 0.83, "optB88-vdW": 0.78, "RPBE": 0.92, "range": "0.17 eV, 21% of their mean size (0.08 eV without RPBE)"}, "clean": {"rev-vdW-DF2": 0.75, "r²SCAN+rVV10": 0.86, "optB88-vdW": 0.74, "RPBE": 0.87}}, "top_above_the_free_molecule_eV": {"covered": {"rev-vdW-DF2": -0.43, "r²SCAN+rVV10": -0.6, "optB88-vdW": -0.43, "RPBE": 0.47, "range": "1.07 eV, 222% of their mean size (0.17 eV without RPBE)", "signs": "differ, but only by RPBE's"}, "clean": {"rev-vdW-DF2": -0.56, "r²SCAN+rVV10": -0.74, "optB88-vdW": -0.55, "RPBE": 0.35}}, "top_above_the_products_eV": {"covered": {"rev-vdW-DF2": 1.65, "r²SCAN+rVV10": 1.75, "optB88-vdW": 1.65, "RPBE": 1.68, "range": "0.10 eV, 6% of their mean size (0.10 eV without RPBE)"}, "clean": {"rev-vdW-DF2": 1.34, "r²SCAN+rVV10": 1.44, "optB88-vdW": 1.33, "RPBE": 1.44}}, "reaction_energy_eV": {"covered": {"rev-vdW-DF2": -0.9, "r²SCAN+rVV10": -0.92, "optB88-vdW": -0.87, "RPBE": -0.76, "range": "0.16 eV, 19% of their mean size (0.05 eV without RPBE)", "signs": "agree"}, "clean": {"rev-vdW-DF2": -0.59, "r²SCAN+rVV10": -0.57, "optB88-vdW": -0.59, "RPBE": -0.57}}, "rise_of_the_top_from_the_clean_face_eV": {"rev-vdW-DF2": 0.12, "r²SCAN+rVV10": 0.14, "optB88-vdW": 0.11, "RPBE": 0.12, "range": "0.03 eV, 24% of their mean size (0.03 eV without RPBE)", "signs": "agree"}, "rates": {"about": "By transition-state theory, at kT/h over the highest in free energy of the top and the two sides, with no tunnelling, diffusion or count of equivalent paths. Where two fragments meet, a constant is per site, and is to be multiplied by both coverages. The adsorbate's atoms vibrate harmonically on a rigid slab, with imaginary modes and those under 50 cm⁻¹ raised to that, which understates the entropy of what is loosely bound. They leave out the layer's own vibrations and the entropy of its arrangements.", "°C": [200, 300, 400], "forward": {"rev-vdW-DF2_zero_point_change_to_the_top_eV": -0.04, "rev-vdW-DF2_prefactor_over_the_top_at_300_°C_per_s": "3.6e+12", "log10_rate_constant_per_s": {"rev-vdW-DF2": [4.9, 6.3, 7.2], "r²SCAN+rVV10": [4.1, 5.6, 6.7], "optB88-vdW": [4.6, 6.0, 7.0], "RPBE": [3.1, 4.8, 6.0], "range": [1.8, 1.5, 1.2], "range_without_RPBE": [0.8, 0.7, 0.5]}}, "backward": {"rev-vdW-DF2_zero_point_change_to_the_top_eV": 0.02, "rev-vdW-DF2_prefactor_over_the_top_at_300_°C_per_s": "5.1e+12", "log10_rate_constant_per_s": {"rev-vdW-DF2": [-5.0, -1.9, 0.3], "r²SCAN+rVV10": [-6.1, -2.8, -0.5], "optB88-vdW": [-5.1, -2.0, 0.2], "RPBE": [-5.4, -2.2, 0.0], "range": [1.1, 0.9, 0.8], "range_without_RPBE": [1.1, 0.9, 0.8]}}, "from_the_gas": {"about": "Of an ideal gas that is trapped at every collision, and then either leaves or takes this step, on 15 sites a nm². It assumes a free way to where the path begins, which may be a ready hole in the layer, so the real chance may be orders of magnitude lower.", "collisions_per_site_and_s_at_10_Pa": [12000.0, 11000.0, 10000.0], "log10_chance_per_collision_if_the_way_in_is_free": {"rev-vdW-DF2": [-0.2, -0.6, -1.0], "r²SCAN+rVV10": [0.0, 0.0, -0.2], "optB88-vdW": [-0.2, -0.6, -1.0], "RPBE": [-9.3, -8.4, -7.7], "range": [9.3, 8.4, 7.5], "range_without_RPBE": [0.2, 0.6, 0.8]}}}, "in_rev-vdW-DF2": {"apart": {"HCOOH*": "O to 1 Ru (×2); C to 1 Ru", "CHOH*": "C to 2 Ru", "O*": "O to 2 Ru"}, "along_the_path": {"before": {"eV_against_the_top_on_the_structures_mesh": -0.54, "parting_O1–C2_Å": 1.37, "bonded": "O to 2 Ru; C to 1 Ru"}, "top": {"eV_against_the_top_on_the_structures_mesh": 0.0, "parting_O1–C2_Å": 1.91, "bonded": "O to 2 Ru; C to 1 Ru"}, "after": {"eV_against_the_top_on_the_structures_mesh": -1.26, "parting_O1–C2_Å": 2.98, "bonded": "O to 2 Ru; C to 2 Ru"}}, "at_the_top": {"bonds_to_the_slab_Å": {"O1–Ru(s)": [1.92, 2.06], "C2–Ru(s)": [2.01]}, "own_bonds_Å": {"C2–H3": 1.1, "C2–O4": 1.32, "O4–H5": 1.0}, "bader_charge_e": -0.74, "bader_charges_e": {"O1": -0.84, "C2": 0.6, "H3": 0.07, "O4": -1.1, "H5": 0.53}, "work_function_eV": {"the_layer_alone": 3.99, "with_it": 4.03}, "wavenumbers_cm-1": "299i 80 102 258 291 331 430 523 644 949 1172 1235 1372 3002 3075", "to_the_nearest_spectators_Å": ["H5–H(l) 2.17", "O1–H(l) 2.32", "O1–H(l) 3.60"], "structure_Å": "O1 0.00 0.00 1.41; C2 0.14 1.82 1.96; H3 -0.52 1.66 2.83; O4 1.34 2.19 2.35; H5 1.86 2.40 1.52; Ru(s) 0.94 -0.97 0.04; Ru(s) -0.43 1.50 0.06; H(l) 3.85 3.12 2.04; H(l) -2.16 -0.82 1.51; H(l) 2.61 -2.26 2.45"}}, "notes": ["Some of the clean face's values are from a cell of another width."], "doubts": ["The barrier to getting through the layer from the gas has no estimate here, and may be what limits this step.", "Some of these results are doubtful; see the notes after them."], "notes_on_the_results": {"doubts": ["In rev-vdW-DF2 1 of 5 starts of HCOOH* on the clean face didn't stay as they were. The lowest of those became COOH* + H*, 0.36 eV below the given state, which may be short-lived."]}, "run_times": ["a search for a fragment's layers with the learned potential PET-MAD (200 atoms): 5,025 s on 16 vCPUs (AMD EPYC).", "anneals by molecular dynamics, and relaxations with a learned potential, and not DFT (130 atoms): 131 s on one shared H100.", "relaxations with a learned potential, and not DFT (130 atoms): 1 s on one shared H100.", "rev-vdW-DF2 relaxation of a slab in our DFT code, 4 runs (130 atoms): 871 to 1,435 s each on 16 vCPUs (AMD EPYC).", "rev-vdW-DF2 single point on a slab in our DFT code, with a search for lower electronic states, 4 runs (130 to 135 atoms): 76 to 840 s each on 16 vCPUs (AMD EPYC).", "a search for a fragment's poses with the learned potential PET-MAD (105 atoms): 786 s on 16 vCPUs (AMD EPYC).", "a search for a step's saddles with the learned potential PET-MAD, 2 runs (105 to 135 atoms): 1,904 to 2,805 s each on 16 vCPUs (AMD EPYC, Intel Xeon).", "a search for a fragment's poses among spectators with the learned potential PET-MAD (135 atoms): 718 s on 16 vCPUs (AMD EPYC).", "rev-vdW-DF2 search for a saddle and its ends in our DFT code, with the learned potential PET-MAD choosing the steps (135 atoms): 6,126 s on 16 vCPUs (Intel Xeon).", "r²SCAN+rVV10 single point on a slab in our DFT code, with a search for lower electronic states, 2 runs (130 to 135 atoms): 383 to 1,019 s each on 16 vCPUs (Intel Xeon).", "optB88-vdW single point on a slab in our DFT code, with a search for lower electronic states, 2 runs (130 to 135 atoms): 66 to 98 s each on 16 vCPUs (AMD EPYC).", "RPBE single point on a slab in our DFT code, with a search for lower electronic states, 2 runs (130 to 135 atoms): 76 to 100 s each on 16 vCPUs (Intel Xeon).", "rev-vdW-DF2 force constants of an adsorbate by finite differences in our DFT code (135 atoms): 2,097 s on 16 vCPUs (Intel Xeon)."]}